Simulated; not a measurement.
{"series": "A molecule breaks one of a surface atom's bonds (the etchant: HF; the proton's relay: none; the surface: amorphous Si₃N₄ with 4.3 NH₂ and 4.3 NH per nm²; the site: 2; the atom's end groups: (NH₂); the atom's bonds to the solid: 3; the kind of bond: one to the solid)", "what_changes": "the bond", "about": "These values are gathered from the members' own records, and the series may have further members that aren't given here. A pair of members is compared in the methods that have both. The methods disagree on it if two put it in opposite orders, each by more than any stated margin, and it's otherwise too close to tell if one is within that margin. Signs are counted likewise. A percentage is null where the mean size is within the margin. Agreement between methods doesn't show that they're right.", "quantities": [{"quantity": "the barrier from the lowest earlier minimum on the surface to the saddle, in eV"}, {"quantity": "the largest rise on the whole way from the reactants to the products, any desorption included, in eV"}, {"quantity": "the saddle's energy from the gas, in eV"}, {"quantity": "the adsorption energy, in eV", "methods_and_checks": ["Plane-wave PAW DFT on slabs in VASP 6.6.1, with no zero-point terms. A learned potential proposed the structures, r²SCAN+rVV10 converged them, and any other method is a single point on those. Where 17 saddles from the same search were set against experiments, mostly for small molecules on silicon and metals, r²SCAN+rVV10's energy from the gas was off by 0.38 eV on average (70% of their mean size), and too low in 16. Against seven measured activation energies of eliminations from silanes, halodisilanes and germanes in the gas, r²SCAN+rVV10 with zero-point terms was off by 0.18 eV on average (8%), and missed our mark on the changes between like reactions (0.28 eV off, or about 100% of their mean size). On those molecules ωB97M-V (7%) and CCSD(T) (5%) met our marks. The highest step of one atom's removal didn't predict the measured activation energies of eight whole etches of Si and SiO₂, and missed our mark. Three of those, all by halogens or their atoms, had a stage for which no path to a stable product was found, and the other five were off by 0.8 eV on average (about 80%). These checks, and any counts of repeated searches, are from calculations in our DFT code, another code. The quickest 26 of 28 steps that were searched afresh in both codes had the same sort of outcome, though in one a search found only a part of the path. Their r²SCAN+rVV10 barriers and other energies differed by a mean 0.018 eV (under 2%), and by at most 0.05 eV but for two reaction energies (0.13 and 0.28 eV), whose searches probably found different products. The other 2 weren't compared. RPBE has no dispersion term, so can put a state that dispersion binds, as it does a large adsorbed molecule, far too high. The methods' agreement is therefore also counted without it."], "agreement": {"margin": 0.03, "all methods but RPBE": {"on_each_pair's_order": {"agree": 0, "disagree": 0, "too_close_to_tell": 1}}, "all methods": {"on_each_pair's_order": {"agree": 0, "disagree": 0, "too_close_to_tell": 1}}, "HSE06-D3(BJ) against r²SCAN+rVV10": {"on_each_pair's_order": {"agree": 0, "disagree": 0, "too_close_to_tell": 1}, "mean_difference": 0.055, "mean_absolute_difference_as_percent_of_the_mean_size": 5.8}, "rev-vdW-DF2 against r²SCAN+rVV10": {"on_each_pair's_order": {"agree": 0, "disagree": 0, "too_close_to_tell": 1}, "mean_difference": 0.055, "mean_absolute_difference_as_percent_of_the_mean_size": 5.8}, "RPBE against r²SCAN+rVV10": {"on_each_pair's_order": {"agree": 0, "disagree": 0, "too_close_to_tell": 1}, "mean_difference": 0.39, "mean_absolute_difference_as_percent_of_the_mean_size": 41.1}}}]}